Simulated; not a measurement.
{"formula": "Mg7Zn3", "space_group": "P6_3mc", "property": "optical response and colour of a metal", "method": {"name": "r²SCAN", "program": "dft", "known_error": "In our tests on 21 metals, its reflectance near 633 nm missed the measured one by 4 percentage points in the median, but by 19 to 28 in copper, TiN and AuAl₂, and in an earlier test by 38 in VN."}, "notes": ["The spectrum is that of independent particles, without local fields or spin–orbit coupling. The free electrons' damping isn't calculated, but taken as 0.1 eV. The transitions between bands are smeared by 0.1 eV, and their lifetimes, which would smooth peaks and dips, are left out.", "A reflectance is a flat surface's at normal incidence, and the colour is that of its mirror reflection in daylight. They and ε are means over polarisations. The film is free-standing and has that mean ε, and the sunlight is AM1.5G. The sphere is far smaller than the wavelength, and a value for a range is a mean over photon energy.", "The lowest plasmon is taken as the first energy at which ε₁ rises through zero with an ε₂ under 2, or under 5 if that zero is sharp. The strongest peak of energy loss can lie far higher. Over 8 eV ε₁ often grazes zero, so the plasmon can be many eV wide, and another zero could have counted. Its energy hasn't been tested against measurement."], "values": {"unscreened_plasma_energy_of_free_electrons_eV": 4.56, "least_unscreened_plasma_energy_over_polarisations_eV": 4.39, "polarisation_of_plasmon_and_onset": "along c", "lowest_plasmon_eV": 11.33, "interband_onset_eV": null, "reflectance_percent": {"450 nm": 84, "550 nm": 83, "633 nm": 83, "650 nm": 83}, "permittivity_at_633_nm": {"ε1": -30, "ε2": 20}, "interband_ε2": {"0.5 eV": 193, "0.75 eV": 107, "1 eV": 81, "1.25 eV": 54, "1.5 eV": 35, "2 eV": 18, "3 eV": 5.4, "5 eV": 1.1}, "plasmonic_quality_−ε1/ε2_at_633_nm": 1.5, "colour_CIELAB": {"L*": 93, "a*": 0, "b*": 0, "C*": 1}, "sunlight_absorbed_by_an_opaque_piece_percent": 17, "daylight_through_a_10_nm_film_percent": 18, "width_of_hyperbolic_range_eV": 0.0, "absorption_of_a_small_sphere_in_water_um2_per_um3": {"400 to 700 nm": 7.1, "700 to 1350 nm": 1.8}, "mean_interband_ε2_from_800_to_2500_nm": 85}, "structure": {"cell": {"a": 8.286, "c": 6.781}, "sites": [["Mg", "2b", "1/3", "2/3", 0], ["Mg", "6c", 0.1244, 0.8756, 0.0575], ["Mg", "6c", 0.4632, 0.5368, 0.3513], ["Zn", "6c", 0.2209, 0.7791, 0.6741]], "relaxed_in": "r²SCAN", "starting_structure": "a calculated one from the Alexandria database"}, "ground_state": {"method": "r²SCAN", "program": "dft", "energy_above_hull_meV_per_atom": 43, "magnetic_order": "none"}, "notes_on_the_results": {"notes": ["The free electrons' plasma energy is 4.56 eV (4.4 across c and 4.9 along c). The plasmon is given for light polarised along c, where the crystal conducts best. With the transitions between bands, the lowest plasmon lies at 11.33 eV, where that polarisation's ε₁ rises through zero and ε₂, with the free electrons' part, is 0.24.", "For light polarised along c, the ε₂ of the transitions between bands is already over 1 at 0.3 eV, the lowest energy that is looked at, so no onset is given. A clear window, in which it stays under 1 just above the plasmon, is looked for only where the plasmon lies under 5 eV.", "The absorption of a small sphere of it in water has no strong, clear peak between 0.5 and 5 eV, but rises to 243 μm² per μm³ by 5 eV. The sphere's plasmon needs ε₁ near −3.5 and a small ε₂."]}, "run_times": {"this_property": ["r²SCAN single point with independent-particle optics (20 atoms, 189 k-points, 225 bands, k·p interpolation between the k-points): 5.8 min on 4 vCPUs (Intel Xeon)."]}}